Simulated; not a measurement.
{"formula": "C10H12CuN2O8S2", "space_group": "P2_1/c", "property": "band gap and magnetic moments under pressure", "method": {"name": "r²SCAN+rVV10, from cells of slightly less and more volume with the shape and atoms relaxed, at 0 K", "program": "dft", "known_error": "In our tests of r²SCAN on nine mostly stiff crystals without moments, the gap's dE/d ln V was on average 1.0 eV from the measured one and its dE/dP 7 meV per GPa, though a soft crystal's error per GPa can be many times that, and those tests say nothing of a magnet's slopes."}, "notes": ["Its molecules, chains or layers are only weakly bound to one another, so the modulus, and any slope per GPa, is rough.", "The remaining notes are on the crystal's structure and ground state.", "r²SCAN binds monovalent Cu in oxides too weakly against divalent Cu and the metal, by about 0.1 eV for each Cu atom in our test against measurement. So it makes Cu₂O unstable against CuO and Cu, though the real one is stable.", "Without a U, the gap in r²SCAN+rVV10 of a compound with moments on an open d shell can be several times too narrow.", "r²SCAN+rVV10 can choose the wrong magnetic order, or give one to a crystal that really has none."], "caution": "Some of these results are doubtful; see the notes after them.", "structure": {"cell": {"a": 8.931, "b": 8.743, "c": 9.999, "beta": 119.63}, "sites": [["N", "4e", 0.1358, 0.0368, 0.2244], ["H", "4e", 0.0336, 0.6473, 0.783], ["H", "4e", 0.2167, 0.5148, 0.3991], ["H", "4e", 0.246, 0.2253, 0.1841], ["H", "4e", 0.2877, 0.5795, 0.5655], ["H", "4e", 0.4299, 0.1103, 0.6568], ["H", "4e", 0.4422, 0.2196, 0.9629], ["Cu", "2a", 0, 0, 0], ["C", "4e", 0.1258, 0.5544, 0.8275], ["C", "4e", 0.229, 0.5295, 0.9838], ["C", "4e", 0.2463, 0.1549, 0.2731], ["C", "4e", 0.3464, 0.0902, 0.5352], ["C", "4e", 0.3541, 0.1847, 0.4278], ["O", "4e", 0.0467, 0.7209, 0.0437], ["O", "4e", 0.2213, 0.0066, 0.9976], ["O", "4e", 0.2442, 0.5452, 0.246], ["O", "4e", 0.3572, 0.7404, 0.6689], ["S", "4e", 0.2161, 0.6487, 0.1214]], "relaxed_in": "r²SCAN+rVV10", "starting_structure": "a measured one from the Crystallography Open Database"}, "values": {"gap_slope_with_pressure_meV_per_GPa": -8.9, "gap_slope_with_log_volume_eV": 0.18, "least_direct_gap_slope_with_log_volume_eV": 0.4, "log_moment_slope_with_log_volume": null, "hydrostatic_bulk_modulus_GPa": 19.8}, "ground_state": {"method": "r²SCAN+rVV10", "program": "dft", "energy_above_hull_meV_per_atom": 223, "band_gap_eV": 1.96, "magnetic_order": "ferromagnetic", "kind_of_order_is_decided_in_this_method": false}, "notes_on_the_results": {"notes": ["With 2% less and more volume (steps of 0.02 in ln V), and the shape and atoms relaxed, in the same magnetic order, the pressure changes by +0.43 and −0.36 GPa, which is a bulk modulus of 19.8 GPa. Each 1% of volume changes a by 0.65%, b by 0.32% and c by 0.03%, and the angles too.", "The r²SCAN+rVV10 gap changes by −4 meV when squeezed and by +3 meV when stretched, so dE/d ln V is 0.18 eV and dE/dP is −8.9 meV per GPa.", "The least direct gap changes by −9 meV when squeezed and by +7 meV when stretched, so its dE/d ln V is 0.40 eV and its dE/dP is −20.2 meV per GPa.", "The moments are too weak for a slope, at 0.034 μB per atom. From the squeezed cell to the stretched one, the integral of the spin density's size is 0.034, 0.034 and 0.034 μB per atom.", "A slope of under 1 eV in the volume is within the method's error, so even its sign is unsure.", "The remaining notes are on the crystal's structure and ground state.", "The magnetic order is undecided, since the lowest states are too close to rank with confidence.", "The gap depends on the order: in r²SCAN+rVV10 and on the same k-points, another state, with opposed spins and no net moment, has a gap that is 0.06 eV wider."]}, "run_times": {"this_property": ["r²SCAN+rVV10 relaxation in a fixed cell, 9 runs (70 atoms, 72 k-points, spin-polarised): from 63 s (3 steps) to 6.5 min (7 steps) on 16 vCPUs, summing to 31 min.", "r²SCAN+rVV10 single point with band energies, 3 runs (70 atoms, 72 k-points, bands at 51 k-points, spin-polarised): 57 to 64 s each on 16 vCPUs (AMD EPYC), summing to 3.0 min.", "Together these used 9.2 vCPU-hours."]}}